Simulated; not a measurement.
{"formula": "ZrRhCuSn", "space_group": "F-43m", "property": "Mössbauer parameters", "of": {"nucleus": "119Sn"}, "method": {"name": "r²SCAN", "program": "dft", "known_error": "In our tests its isomer shifts missed 27 measured ones by 0.12 mm/s on average, and its splittings were typically a quarter off, and too large for tin(II)."}, "notes": ["The parameters are for atoms at rest. Velocities are for the γ ray of 23.87 keV.", "The isomer shift is against CaSnO₃ or SnO₂, from the density at the nucleus by a straight line that is fitted to the measured shifts of 27 sites. How well it ranks similar crystals hasn't been tested.", "The values leave out spin–orbit coupling."], "values": {"sites": {"Sn": {"isomer_shift_mm_per_s": 1.26, "quadrupole_splitting_mm_per_s": 0}}}, "structure": {"cell": {"a": 6.445}, "sites": [["Zr", "4a", 0, 0, 0], ["Rh", "4c", 0.25, 0.25, 0.25], ["Cu", "4d", 0.75, 0.75, 0.75], ["Sn", "4b", 0.5, 0.5, 0.5]], "relaxed_in": "r²SCAN", "starting_structure": "a calculated one from the Open Quantum Materials Database"}, "ground_state": {"method": "r²SCAN", "program": "dft", "energy_above_hull_meV_per_atom": 58, "magnetic_order": "none"}, "notes_on_the_results": {"notes": ["By Löwdin's projections, Sn's valence shell holds 1.31 s and 3.20 p electrons. These counts move charge from anions to cations, so they compare only between sites with like neighbours, and to about 0.03 electron. In a few test crystals an s electron was worth about +3.6 mm/s of shift, and a p electron −0.4."]}, "run_times": {"this_property": ["r²SCAN single point with electric field gradients, 2 runs (4 atoms): 22 s (18×18×18 k-mesh) and 42 s (25×25×25 k-mesh) on 4 vCPUs (AMD EPYC).", "r²SCAN single point (4 atoms, 15×15×15 k-mesh): 15 s on 4 vCPUs (AMD EPYC).", "Together these used 5.3 vCPU-minutes."]}}